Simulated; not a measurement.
{"formula": "Y5Ga2Sb2", "space_group": "Cmce", "property": "orbital make-up of the electronic states", "method": {"name": "r²SCAN+rVV10, with Löwdin's projections of the states", "program": "our DFT code", "known_error": "In our tests on 61 crystals, our DFT code and VASP agreed within 0.05 eV on a centre and 1 point on a share nine times in ten, but another choice of orbitals often changes a share by 10 to 60% of itself, and typically moves a centre by 0.1 eV, or by 0.3 for an early metal's d and 0.7 for a metal's p."}, "notes": ["Our DFT code projects the states on free atoms' orbitals, made orthogonal by Löwdin's method, and our own script averages over energy, so counts and shares are approximate.", "A shell's centre is the mean energy of the middle 80% of its filled states, over all its element's atoms, and its marks are the means around their 10% and 90% points. Its count includes its share of the bonds, so a formally empty shell has one too.", "Energies are from the Fermi level, and states are counted down to −17 eV. A shell may have gaps between its marks, so its centre is a mean and needn't be a level. Weight in a distant band can pull a mark far out, and the centre too.", "Densities of states are of both spins, and are converged to about 5%, except beside narrow peaks and in dips. Those at the Fermi level are averaged over about 0.1 eV, so beside a steep edge they take in its tail.", "The rest of the states lies in shells that aren't named, such as most elements' outer s, or in no orbital, as between the atoms. Most metals' empty p shells aren't projected on, so their neighbours' counts and shares take in part of that weight.", "The d shell of Y is wide enough to take in part of the neighbours' states, so its weight in the filled states and at the Fermi level can be too high.", "These states are calculated without spin–orbit coupling, which would split Sb 5p."], "caution": "The crystal's structure or ground state is in some doubt; see the notes after the results.", "structure": {"cell": {"a": 15.262, "b": 7.907, "c": 7.912}, "sites": [["Y", "4a", 0, 0, 0], ["Y", "16g", 0.1298, 0.1695, 0.332], ["Ga", "8f", 0, 0.1242, 0.6233], ["Sb", "8d", 0.2054, 0, 0]], "relaxed_in": "r²SCAN+rVV10", "starting_structure": "a calculated one from the Alexandria database"}, "values": {"filled_shells": {"Y 4d": {"electrons_per_atom": 2.0, "centre_eV": -2.19, "lower_mark_eV": null, "upper_mark_eV": -0.6}, "Ga 4s": {"electrons_per_atom": 1.1, "centre_eV": -6.32, "lower_mark_eV": -7.4, "upper_mark_eV": -4.2}, "Ga 4p": {"electrons_per_atom": 2.6, "centre_eV": -1.68, "lower_mark_eV": -4.4, "upper_mark_eV": -0.8}, "Sb 5s": {"electrons_per_atom": 1.5, "centre_eV": -9.72, "lower_mark_eV": -10.2, "upper_mark_eV": -8.4}, "Sb 5p": {"electrons_per_atom": 3.9, "centre_eV": -2.89, "lower_mark_eV": -4.1, "upper_mark_eV": -1.5}}, "states_at_the_fermi_level_per_eV_per_atom": 0.34, "mean_states_per_eV_per_atom_in_ranges_from_the_fermi_level": {"−1.5 to 0 eV": 0.6, "−0.3 to 0 eV": 0.28, "0 to 0.3 eV": 0.83, "0 to 1.5 eV": 0.69}, "shares_at_the_fermi_level_percent": {"Y 4d": 88, "Ga 4p": 4, "Sb 5p": 2, "the rest": 5}, "states_at_the_fermi_level_per_eV_per_atom_of_its_element": {"Y 4d": 0.54, "Ga 4s": 0.005, "Ga 4p": 0.067, "Sb 5s": 0.004, "Sb 5p": 0.027}}, "ground_state": {"method": "r²SCAN+rVV10", "program": "our DFT code", "energy_above_hull_meV_per_atom": 0, "magnetic_order": "ferromagnetic"}, "notes_on_the_results": {"notes": ["Part of Y 4d lies far down, among the s bands, which pull its lower mark down to −6.4 eV, so that isn't given as a value.", "Within 1.5 eV of the Fermi level the density of states, per eV and atom and averaged over about 0.1 eV, is highest (1.26) at −0.90 eV. It stays above half of that from −1.43 to −0.68 eV. Within 1.5 eV of the Fermi level it is lowest (0.070) at −0.50 eV.", "The remaining notes are on the crystal's structure and ground state.", "DFT often gives a metal weak moments that the real one lacks, so this one's may not be real."]}, "run_times": {"this_property": ["Our DFT code, r²SCAN+rVV10 single point with density of states (18 atoms, 5×5×5 k-mesh, 900-point k-mesh for the density of states, spin-polarised): 2.9 min on 16 vCPUs (AMD EPYC)."]}}